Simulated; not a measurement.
{"formula": "SrMg30CoO32", "space_group": "P4/mmm", "property": "refractive index and optical absorption", "method": {"name": "r²SCAN+U by independent particles, moved to HSE06's gap, without excitons, local fields, phonons or spin–orbit coupling", "program": "dft", "known_error": "We have no test on magnets, and in our tests on 54 other crystals with direct gaps over 1.2 eV, it missed the refractive index measured below the gap by 3% on average."}, "notes": ["In a magnet one shift for all transitions is crude, and those within an ion's own shell, which colour many such crystals, are missing. Its magnetic order, with its orbitals, has less symmetry than the given structure, and so adds to any difference between polarisations. Domains, or warmth, would average that part out.", "The onsets share the error of HSE06's gap. In our tests on 44 magnetic insulators of 3d metals, HSE06 missed the measured gap, mostly an edge of absorption, by 0.7 eV on average, and was usually too wide.", "The remaining notes are on the crystal's structure and ground state.", "In our tests on oxides, the gap in r²SCAN with a U missed measured ones by 0.5 eV on average, and was about as often too wide as too narrow.", "r²SCAN+U can choose the wrong magnetic order, or give one to a crystal that really has none."], "caution": "The crystal's structure or ground state is in some doubt; see the notes after the results.", "values": {"refractive_index_at_long_wavelengths": 1.7, "electronic_permittivity": 2.9, "refractive_index_at_589_nm": 1.72, "birefringence_at_long_wavelengths": 0.004, "birefringence_at_589_nm": 0.005, "abbe_number": 64, "onset_of_direct_absorption_at_1_per_μm_eV": 6.08, "onset_above_band_gap_eV": 1.61, "onset_of_direct_absorption_at_10_per_μm_eV": 6.9, "direct_absorption_at_589_nm_per_μm": 0, "efficiency_of_an_ideal_solar_cell_0.5_μm_thick_by_direct_absorption_percent": 0.0}, "structure": {"cell": {"a": 8.504, "c": 8.489}, "sites": [["Sr", "1a", 0, 0, 0], ["Mg", "1c", 0.5, 0.5, 0], ["Mg", "1d", 0.5, 0.5, 0.5], ["Mg", "2e", 0, 0.5, 0.5], ["Mg", "2f", 0, 0.5, 0], ["Mg", "4j", 0.2551, 0.2551, 0], ["Mg", "4k", 0.2501, 0.2501, 0.5], ["Mg", "8s", 0.2558, 0, 0.2552], ["Mg", "8t", 0.2506, 0.5, 0.2508], ["Co", "1b", 0, 0, 0.5], ["O", "2g", 0, 0, 0.2692], ["O", "2h", 0.5, 0.5, 0.2508], ["O", "4i", 0, 0.5, 0.2532], ["O", "4l", 0.2704, 0, 0], ["O", "4m", 0.2577, 0, 0.5], ["O", "4n", 0.2538, 0.5, 0], ["O", "4o", 0.2514, 0.5, 0.5], ["O", "8r", 0.2495, 0.2495, 0.2499]], "relaxed_in": "r²SCAN+U (U = 2.3 eV on Co)", "starting_structure": "a calculated one from the Materials Project"}, "ground_state": {"method": "r²SCAN+U", "program": "dft", "energy_above_hull_meV_per_atom": 43, "magnetic_order": "ferromagnetic", "kind_of_order_is_decided_in_this_method": false}, "notes_on_the_results": {"notes": ["Every transition is moved up by 1.09 eV, which makes the least direct gap 4.58 eV, as in HSE06. The band gap in HSE06 is 4.47 eV, and without phonons nothing is absorbed between the two. The calculated cell is nearly 32 copies of a smaller one, whose bands it folds together, so the least direct gap here may be an indirect gap of that smaller cell.", "The transition across r²SCAN+U's least direct gap, at M in this cell's folded zone, is forbidden or nearly so: its Kane energy 2|p|²/m is under 0.01 eV. The first transition at that point whose mean Kane energy is 1 eV or more lies 2.88 eV higher.", "Direct absorption that is under 1 per μm, but can still matter in a thick piece, begins at the least direct gap of 4.58 eV.", "Some polarisation reaches 1 per μm at 5.99 eV, and at 6.45 eV all of them do, a spread of 0.46 eV. By axis, it is first reached at 6.45 eV across c and 6.02 eV along c. In between, the strongest absorption falls back to 1.5 per μm, at 6.26 eV.", "Up to 12 eV, the mean ε₂, smoothed by 0.1 eV, has a peak of 3.7 at 10.6 eV.", "The remaining notes are on the crystal's structure and ground state.", "The magnetic order is undecided, since the lowest states are too close to rank with confidence. The spins lie 8.5 Å or more apart and hardly couple, so they would be paramagnetic at all but the lowest temperatures.", "The gap depends on the order: in r²SCAN+U and on the same k-points, another state, with opposed spins and no net moment, has a gap that is 0.23 eV wider."]}, "run_times": {"this_property": ["HSE06 single point with band energies (64 atoms, 12 k-points, bands at 5 k-points, spin-polarised): 4.2 min on 32 vCPUs (Intel Xeon).", "r²SCAN+U single point with independent-particle optics (64 atoms, 54 k-points, 422 bands, k·p interpolation between the k-points, spin-polarised): 2.5 min on 16 vCPUs (AMD EPYC).", "r²SCAN+U single point with independent-particle optics (64 atoms, 54 k-points, 1 k-point for the optics, 99 empty bands, spin-polarised): 2.5 min on 16 vCPUs (AMD EPYC).", "Together these used 3.6 vCPU-hours."]}}